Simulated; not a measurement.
{"formula": "ZnSnAs2", "space_group": "I-42d", "property": "the elastic constants, and the bulk, shear and Young's moduli, in a hybrid", "method": {"name": "small strains in a hybrid, starting from the crystal as relaxed in B3LYP", "program": "dft", "run_in": "B3LYP", "as_run": ["The DFT code strained the relaxed crystal in B3LYP. Its stresses are corrected for a coarse k-mesh by runs of r²SCAN. r²SCAN has next to no gap there, so that correction is rough. With unscreened exchange a metal's shear constants may be further off."], "in_general": "The crystal is strained slightly along each independent direction, in the hybrid that relaxed it and its own magnetic order. Each cell's atoms are relaxed on a coarse k-mesh, and r²SCAN's change of stress on a fine one corrects for that, except in a magnetic or correlated insulator, or where a strain nearly closes r²SCAN's gap. The moduli are Hill's means at 0 K. The DFT code relaxes the crystal and each strained cell's atoms, and gives the stresses. Our own scripts combine them and fit the constants."}, "caution": "Some of these results are doubtful; see the notes after them.", "values": {"bulk_modulus_in_GPa": 52, "shear_modulus_in_GPa": 34, "Young's_modulus_in_GPa": 84}, "structure": {"cell": {"a": 5.98, "c": 11.973}, "sites": [["Zn", "4a", 0, 0, 0], ["Sn", "4b", 0, 0, 0.5], ["As", "8d", 0.2308, 0.25, 0.125]], "relaxed_in": "B3LYP", "starting_structure": "a measured one from the Crystallography Open Database"}, "notes_on_the_results": {"notes": ["The DFT code strained the relaxed crystal in B3LYP. Its stresses are corrected for a coarse k-mesh by runs of r²SCAN. r²SCAN has next to no gap there, so that correction is rough. With unscreened exchange a metal's shear constants may be further off.", "Elastic constants in GPa (atoms relaxed under strains of about 2%, x along a and y in the plane of a and b): C₁₁ = 82.7, C₁₂ = 36.2, C₁₃ = 36.3, C₃₃ = 84.7, C₄₄ = 43.5, C₆₆ = 42.9.", "A polycrystal, by Hill's mean: bulk modulus 52.0 GPa, shear modulus 33.9 GPa, Young's modulus 83.6 GPa, Poisson's ratio 0.23.", "With 147 k-points on the coarse mesh in place of 75, the bulk and shear moduli are 52.3 and 33.9 GPa, and single strains' stiffnesses move by up to 1%.", "Held at the hybrid's lattice and not its own, and with its atoms relaxed, r²SCAN gives a bulk modulus of 47.4 GPa and a shear modulus of 33.4 GPa."], "on_the_method": {"caveats": ["With 147 k-points on the coarse mesh in place of 75, the bulk and shear moduli are 52.3 and 33.9 GPa, and single strains' stiffnesses move by up to 1%."]}}, "run_times": {"this_calculation": ["r²SCAN relaxation in a fixed cell for the elastic constants, 5 runs (8 atoms, 12×12×12 k-mesh): from 66 s (3 steps) to 6.0 min (6 steps) on 16 vCPUs, summing to 18 min.", "B3LYP relaxation in a fixed cell for the elastic constants, 4 runs (8 atoms, 75 k-points): from 3.4 min (3 steps) to 5.6 min (4 steps) on 16 vCPUs (AMD EPYC), summing to 19 min.", "r²SCAN single point for the elastic constants, 8 runs (8 atoms): from 6 s (75 k-points) to 30 s (147 k-points) on 4 vCPUs, summing to 2.2 min.", "r²SCAN single point for the elastic constants, 4 runs (8 atoms, 12×12×12 k-mesh): 23 to 38 s each on 16 vCPUs (AMD EPYC), summing to 2.0 min.", "B3LYP single point for the elastic constants, 4 runs (8 atoms, 147 k-points): 2.0 to 3.5 min each on 16 vCPUs (AMD EPYC), summing to 11 min.", "Together these used 13 vCPU-hours."]}}